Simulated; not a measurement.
{"formula": "Mn2TiSe4", "space_group": "Cm", "property": "phonon spectrum", "method": {"name": "harmonic phonons by finite displacements in r²SCAN", "program": "The DFT code for the forces and phonopy 4.13 for the dynamical matrices, with our own scripts for the force constants, their interpolation and the sums", "known_error": "In our tests on crystals that r²SCAN makes magnetic metals, the highest optical frequency at Γ, without any longitudinal shift, was typically 4% from the measured one and at worst 19% (12 crystals), but it gave a stable ferromagnet (hcp Co) a large imaginary mode in two programs. Those tests had phonopy's usual interpolation, and not this one, which hasn't been tested against measurement. It's least sure for the softest sound waves, which it can make too stiff or too soft, and so for the displacements, above all in layers, chains or molecules."}, "notes": ["The force constants are from frozen waves at 6 distinct wavevectors, on a superlattice that is at least 7 Å across.", "The electrons are smeared by 0.15 eV, which weakens any anomaly that comes from the Fermi surface.", "On a superlattice under 10 Å across the displacements may be off by 5% or more, since it has few of the long waves on which they rest.", "The sums over the modes are given whether or not the crystal survives to each temperature, and leave out anharmonicity, thermal expansion, the electrons' part and the spins' part.", "The forces are those of its calculated ferrimagnetic order at 0 K.", "The k-points can move a metal's low modes far: in our tests a denser mesh raised one by half in one metal, and made a large imaginary one real in another.", "An instability that the Fermi surface causes between the calculated wavevectors could be missed, as could a weak one to a uniform strain.", "The Debye temperature is that of a Debye spectrum with the same mean frequency, and can lie far from the usual one, which rests on the sound waves.", "Wavevectors q are in the reciprocal axes of the conventional cell.", "The remaining notes are on the crystal's structure and ground state.", "r²SCAN can give a metal moments that are too large, or that the real one lacks, and can choose the wrong order."], "caution": "Some of these results are doubtful; see the notes after them.", "values": {"has_imaginary_modes": false, "highest_frequency_cm-1": 289, "optical_frequencies_at_gamma_cm-1": [73, 88, 91, 106, 108, 108, 119, 134, 141, 152, 156, 169, 172, 175, 190, 198, 242, 277], "frequencies_at_zone_boundary_cm-1": {"q = (1, 0, 0)": [42, 53, 66, 66, 83, 84, 98, 101, 106, 133, 137, 141, 151, 152, 159, 177, 178, 189, 206, 254, 289], "q = (1, 0, 1/2)": [44, 45, 72, 79, 85, 87, 95, 95, 99, 133, 142, 144, 156, 162, 170, 175, 179, 196, 205, 253, 263], "q = (0, 0, 1/2)": [48, 52, 62, 67, 85, 94, 97, 107, 114, 138, 142, 144, 147, 155, 157, 176, 176, 184, 215, 242, 278], "q = (1/2, 1/2, 1/2)": [75, 83, 89, 92, 99, 103, 116, 123, 127, 134, 138, 146, 156, 166, 172, 182, 192, 195, 203, 248, 259], "q = (1/2, 1/2, 0)": [79, 84, 93, 99, 103, 108, 113, 120, 133, 136, 146, 152, 158, 170, 172, 181, 190, 200, 204, 233, 250]}, "dispersion_cm-1": {"(ζ, 0, 0)": {"ζ = 0": [0, 0, 0, 73, 88, 91, 106, 108, 108, 119, 134, 141, 152, 156, 169, 172, 175, 190, 198, 242, 277], "ζ = 1/4*": [15, 15, 28, 72, 88, 92, 101, 106, 109, 122, 134, 141, 152, 157, 169, 172, 175, 189, 199, 244, 279], "ζ = 1/2*": [28, 29, 53, 70, 87, 89, 96, 103, 108, 127, 134, 142, 151, 156, 166, 176, 176, 188, 202, 248, 283], "ζ = 3/4*": [38, 44, 67, 70, 79, 85, 99, 100, 107, 133, 135, 141, 152, 153, 161, 177, 178, 189, 205, 252, 287], "ζ = 1": [42, 53, 66, 66, 83, 84, 98, 101, 106, 133, 137, 141, 151, 152, 159, 177, 178, 189, 206, 254, 289]}, "(0, ζ, 0)": {"ζ = 0": [0, 0, 0, 73, 88, 91, 106, 108, 108, 119, 134, 141, 152, 156, 169, 172, 175, 190, 198, 242, 277], "ζ = 1/4*": [49, 54, 84, 98, 102, 108, 111, 121, 128, 134, 135, 144, 154, 162, 173, 184, 188, 197, 202, 227, 247], "ζ = 1/2*": [79, 85, 93, 99, 101, 105, 117, 121, 134, 137, 141, 152, 161, 167, 175, 184, 190, 198, 204, 234, 249], "ζ = 3/4*": [67, 69, 73, 79, 101, 106, 114, 127, 133, 139, 141, 149, 154, 166, 173, 178, 189, 194, 203, 231, 250], "ζ = 1": [42, 53, 66, 66, 83, 84, 98, 101, 106, 133, 137, 141, 151, 152, 159, 177, 178, 189, 206, 254, 289]}, "(0, 0, ζ)": {"ζ = 0": [0, 0, 0, 73, 88, 91, 106, 108, 108, 119, 134, 141, 152, 156, 169, 172, 175, 190, 198, 242, 277], "ζ = 1/8*": [16, 16, 30, 73, 86, 88, 104, 108, 110, 122, 136, 141, 151, 156, 168, 175, 175, 189, 199, 244, 276], "ζ = 1/4*": [31, 32, 57, 70, 79, 87, 101, 107, 114, 129, 141, 141, 149, 153, 168, 175, 176, 187, 203, 247, 275], "ζ = 3/8*": [43, 45, 66, 69, 84, 85, 98, 107, 115, 136, 142, 144, 148, 152, 163, 175, 176, 185, 211, 245, 276], "ζ = 1/2": [48, 52, 62, 67, 85, 94, 97, 107, 114, 138, 142, 144, 147, 155, 157, 176, 176, 184, 215, 242, 278]}}, "density_of_states": {"bin_width_cm-1": 20, "percent_of_modes": [0, 1, 3, 8, 13, 12, 12, 14, 12, 12, 4, 2, 6, 1, 0]}, "mean_frequency_cm-1": 143, "mean_frequency_by_element_cm-1": {"Mn": 136, "Ti": 173, "Se": 139}, "debye_temperature_of_the_mean_frequency_K": 274, "widest_gap_cm-1": 10, "branch_groups": [{"branches": 19, "range_cm-1": [0, 215], "kinetic_energy_percent": {"Se": 60, "Mn": 30}}, {"branches": 2, "range_cm-1": [225, 289], "kinetic_energy_percent": {"Ti": 61, "Se": 27, "Mn": 12}}], "zero_point_energy_meV_per_atom": 26.6, "vibrational_free_energy_meV_per_atom": {"50 K": 26, "100 K": 21, "200 K": 0, "298 K": -33, "600 K": -178, "1000 K": -429}, "vibrational_entropy_J_per_K_mol_atoms": {"50 K": 4.1, "100 K": 13.3, "200 K": 27.5, "298 K": 36.8, "600 K": 53.8, "1000 K": 66.5}, "isochoric_heat_capacity_J_per_K_mol_atoms": {"50 K": 8.6, "100 K": 17.6, "200 K": 22.6, "298 K": 23.9, "600 K": 24.7, "1000 K": 24.8}, "isochoric_specific_heat_at_298_K_J_per_g_K": 0.353, "mean_on_site_force_constant_N_per_m": {"Mn": 68, "Ti": 100, "Se": 100}, "rms_displacement_along_one_axis_at_298_K_Å": {"Mn": 0.112, "Ti": 0.109, "Se": 0.093}, "rms_displacement_along_one_axis_at_0_K_Å": {"Mn": 0.052, "Ti": 0.051, "Se": 0.043}, "rms_displacement_by_axis_at_298_K_Å": {"Mn": {"a": 0.113, "b": 0.109, "c": 0.119}, "Ti": {"a": 0.11, "b": 0.11, "c": 0.101}, "Se": {"a": 0.096, "b": 0.091, "c": 0.092}}}, "structure": {"cell": {"a": 13.765, "b": 3.683, "c": 6.559, "beta": 117.4}, "sites": [["Mn", "2a", 0, 0, 0], ["Mn", "2a", 0.2522, 0, 0.2799], ["Ti", "2a", 0.5146, 0, 0.5604], ["Se", "2a", 0.1387, 0, 0.8118], ["Se", "2a", 0.3826, 0, 0.7194], ["Se", "2a", 0.6239, 0, 0.3075], ["Se", "2a", 0.893, 0, 0.2558]], "relaxed_in": "r²SCAN", "starting_structure": "a calculated one, made by putting other elements into a structure from the Materials Project or the Crystallography Open Database and relaxing it with the learned potential PET-OMat"}, "ground_state": {"method": "r²SCAN", "program": "dft", "energy_above_hull_meV_per_atom": 47, "magnetic_order": "ferrimagnetic"}, "notes_on_the_results": {"notes": ["For the interpolation, each force constant is shared among its pair's periodic images, with weights that fall as the seventh power of their distance, and the shares are then adjusted to meet Born and Huang's conditions of rotational invariance and zero stress. That leaves the modes at the superlattice's own wavevectors as they were calculated.", "The zone's boundary is listed only where a wave doubles the cell. The softest mode there has 59% of its kinetic energy on Se, 20% on Mn and 20% on Ti, and moves the atoms mostly along b. Ti moves furthest.", "It's calculated as a metal, without LO–TO splitting, so if the real crystal has a gap, the top of each band of modes may be too low.", "The dispersion's lines are in the reciprocal axes of the conventional cell, and run from Γ up to the wave that doubles the primitive cell. A point with * is interpolated, which is least sure for the lowest branches, and can make a real mode imaginary, or an imaginary one real. On a superlattice under 10 Å across, a low mode with * can be off by half or more, as one was in our test of HfVGe.", "The remaining notes are on the crystal's structure and ground state.", "Its opposed Mn moments are equal, as in an antiferromagnet, and it counts as ferrimagnetic only because no symmetry relates their sites.", "The ground state's bands, in r²SCAN, touch or overlap only slightly, and that functional can close a real gap."]}, "run_times": {"this_property": ["r²SCAN single point, 113 runs (spin-polarised): from 39 s (7 atoms, 640 k-points) to 2.5 min (14 atoms, 320 k-points) on 16 vCPUs, summing to 3.0 h.", "phonopy, phonon spectrum and thermal properties from given force constants (7 atoms): 1 s on 4 vCPUs (AMD EPYC).", "phonopy, phonon spectrum and thermal properties from given force constants (7 atoms): 2 s on 1 vCPU (Intel Xeon).", "phonopy, phonon density of states from given force constants (7 atoms): 1 s on 1 vCPU (Intel Xeon).", "phonopy, phonon dispersion from given force constants (7 atoms): 1 s on 1 vCPU (Intel Xeon).", "Together these used 48 vCPU-hours."]}}